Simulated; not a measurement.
{"formula": "Rb2SnTe2Se", "space_group": "P-1", "property": "refractive index and optical absorption", "method": {"name": "r²SCAN+rVV10 by independent particles, moved to HSE06's gap, without excitons, local fields, phonons or spin–orbit coupling", "program": "dft", "known_error": "In our tests on 54 crystals with direct gaps over 1.2 eV, it missed the refractive index measured below the gap by 3% on average, while Abbe numbers were about a quarter too high, and absorption near the edge was often only half the measured."}, "notes": ["If p, d or f levels of Te form a band edge, spin–orbit coupling mixes them, which can brighten a weak or forbidden transition, though not one that parity forbids.", "The onsets share the error of HSE06's gap. In our tests on 150 semiconductors to which it gave 1 to 4 eV, HSE06 missed the measured gap by 0.3 eV on average, and was up to about 1 eV too narrow in ionic ones.", "Coordinates of k are in the reciprocal axes of the conventional cell.", "The remaining notes are on the crystal's structure and ground state.", "The gap in r²SCAN+rVV10 is typically 20 to 30% too narrow, by our tests.", "With spin–orbit coupling a gap in r²SCAN+rVV10 is usually too narrow, so it needn't be nearer the real one than the gap without."], "caution": "Some of these results are doubtful; see the notes after them.", "values": {"refractive_index_at_long_wavelengths": 2.22, "electronic_permittivity": 4.94, "refractive_index_at_589_nm": 2.45, "refractive_index_at_589_nm_by_polarisation": {"at 15° from a": 2.25, "at 35° from c": 2.45, "at 35° from b": 2.64}, "birefringence_at_long_wavelengths": 0.272, "birefringence_at_589_nm": 0.393, "abbe_number": null, "onset_of_direct_absorption_at_1_per_μm_eV": 2.45, "onset_above_band_gap_eV": 0.17, "onset_of_direct_absorption_at_10_per_μm_eV": 2.68, "direct_absorption_at_589_nm_per_μm": 0, "efficiency_of_an_ideal_solar_cell_0.5_μm_thick_by_direct_absorption_percent": 12.8}, "structure": {"cell": {"a": 7.408, "b": 8.198, "c": 9.248, "alpha": 75.58, "beta": 72.36, "gamma": 67.53}, "sites": [["Rb", "2i", 0.0967, 0.1849, 0.1359], ["Rb", "2i", 0.3529, 0.5486, 0.3248], ["Sn", "2i", 0.3663, 0.054, 0.6861], ["Te", "2i", 0.1465, 0.3927, 0.7271], ["Te", "2i", 0.3857, 0.7929, 0.9294], ["Se", "2i", 0.2763, 0.9514, 0.4768]], "relaxed_in": "r²SCAN+rVV10", "starting_structure": "a calculated one from the Open Quantum Materials Database"}, "ground_state": {"method": "r²SCAN+rVV10", "program": "dft", "energy_above_hull_meV_per_atom": 15, "magnetic_order": "none"}, "notes_on_the_results": {"notes": ["Every transition is moved up by 0.52 eV, which makes the least direct gap 2.31 eV, as in HSE06. The band gap in HSE06 is 2.27 eV, and without phonons nothing is absorbed between the two.", "The transition across r²SCAN+rVV10's least direct gap, at the zone-boundary point k = (0, 0.5, 0), is weak: its Kane energy 2|p|²/m is 0.05 eV, as a mean over polarisations. The first transition at that point whose mean Kane energy is 1 eV or more lies 1.24 eV higher.", "The polarisations' onsets lie close together: their spread, from where one reaches 1 per μm to where all do, is 0.05 eV.", "Up to 9 eV, the mean ε₂, smoothed by 0.1 eV, has peaks of 4.0 at 3.7 eV, 6.0 at 4.8 eV, 7.9 at 5.7 eV and 7.6 at 6.9 eV.", "The mean index rises by 0.3829 from 656 to 486 nm, for an Abbe number of 3.8, which doesn't count, since the crystal absorbs at or near those wavelengths.", "Sunlight (AM1.5G) offers 9.4 mA/cm² above the band gap of 2.27 eV, of which a film 500 nm thick on a mirror, with no reflection at its front, absorbs 7.1. With only the radiative loss of a perfect absorber with that gap, a film's efficiency would be 12.8%.", "Spin–orbit coupling, which is left out, narrows the least direct gap by 0.13 eV, and may move the onsets by as much."]}, "run_times": {"this_property": ["HSE06 single point with band energies (12 atoms, 3×3×3 k-mesh, bands at 9 k-points): 30 s on 32 vCPUs (Intel Xeon).", "r²SCAN+rVV10 single point with independent-particle optics (12 atoms, 48 k-points, 162 bands, k·p interpolation between the k-points): 21 s on 16 vCPUs (AMD EPYC).", "r²SCAN+rVV10 single point with independent-particle optics (12 atoms, 48 k-points, 1 k-point for the optics, 27 empty bands): 30 s on 16 vCPUs (Intel Xeon).", "Together these used 30 vCPU-minutes."]}}